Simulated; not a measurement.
{"formula": "Sr3AlSn3", "space_group": "C2/m", "property": "Bader charges", "method": {"name": "r²SCAN, with Bader's analysis of the density", "program": "our DFT code", "known_error": "In our tests on over 100 crystals, our DFT code's and VASP's mean charges of an element differed by 0.01 e in the median, and by about 0.3 e at most, in perchlorates, where our DFT code's match a calculation with all the electrons."}, "notes": ["Sites are numbered by element in the order of the structure's list, and are given only where an element's atoms differ by 0.05 e or more.", "A Bader charge is not an oxidation state: in a salt it's usually smaller, and in an alloy it also counts how the atoms share the space.", "Our own script averages the atoms' charges, and gives any maximum of the density on a bond between two like atoms of a non-metal or metalloid to those atoms.", "Electrons between the atoms, as in an electride, count as an atom's unless the density has a maximum there.", "The values leave out spin–orbit coupling."], "structure": {"cell": {"a": 12.226, "b": 4.935, "c": 15.638, "beta": 109.03}, "sites": [["Sr", "4i", 0.0195, 0, 0.3854], ["Sr", "4i", 0.103, 0, 0.9216], ["Sr", "4i", 0.2308, 0, 0.2288], ["Al", "4i", 0.2816, 0, 0.6077], ["Sn", "4i", 0.3375, 0, 0.4484], ["Sn", "4i", 0.3904, 0, 0.9232], ["Sn", "4i", 0.4783, 0, 0.7667]], "relaxed_in": "r²SCAN", "starting_structure": "a calculated one from the Alexandria database"}, "values": {"mean_charges_e": {"Sr": 1.33, "Al": 0.51, "Sn": -1.5}, "charges_of_unlike_sites_e": {"Sn1": -1.56, "Sn2": -1.33, "Sn3": -1.6}, "mean_basin_volumes_Å3": {"Sr": 22.2, "Al": 20.7, "Sn": 45.3}}, "ground_state": {"method": "r²SCAN", "program": "our DFT code", "energy_above_hull_meV_per_atom": 27, "magnetic_order": "none"}, "run_times": {"this_property": ["Our DFT code, r²SCAN single point with Bader charges (14 atoms, 225 k-points): 19 s on 16 vCPUs (AMD EPYC)."]}}